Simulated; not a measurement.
{"formula": "C15H11NO2", "space_group": "P-1", "property": "relaxed structure and formation energy", "method": {"name": "r²SCAN+rVV10", "program": "dft", "known_error": "On molecular and organic crystals with hydrogen in our tests, none with a Hubbard U, it put 14 formation energies 0.1 eV per atom below their measured enthalpies, and made volumes 5% too small, on average. Its competing phases and elements may have used any of our builds. Put on one zero, their energies agreed within 0.13 meV per atom in nine of ten, but about one magnetic run in fifty ended in another state."}, "notes": ["The hull is built from a list of measured and predicted phases of these elements, in the same method. Most of those were relaxed by a learned potential and then loosely by DFT, which in a few left the potential's cell as it was.", "The formation energy leaves out zero-point energy, which matters with so much hydrogen.", "The cohesive energy is relative to free atoms, and not to free molecules.", "An organic compound can lie far above the hull and still keep, since its bonds change only over high barriers.", "The groups are judged by their atoms' distances, and leave out bonds to metals.", "A label such as C1 counts that element's sites, in the structure's order.", "The formation energy is relative to graphite, H₂ molecules, O₂ molecules and N₂ molecules.", "Our list of phases has no other structure of this formula, so none was compared.", "In a crystal of molecules, the gap in r²SCAN+rVV10 was typically 35 to 45% narrower than by G₀W₀ in our tests."], "values": {"formation_energy_eV_per_atom": -0.133, "energy_above_hull_meV_per_atom": 185, "cohesive_energy_eV_per_atom": 5.37, "band_gap_eV": 2.75, "gap_is_direct": true, "least_direct_gap_eV": 2.75, "density_g_per_cm3": 1.45, "volume_Å3_per_atom": 9.36, "magnetic_order": "none", "covalent_groups_of_non_metals_per_formula_unit": {"C15H11NO2": 1}, "dimensions_of_bonding": 0, "is_polar": false, "nearest_neighbours_Å": {"C–H": 1.08, "C–O": 1.21, "C–C": 1.38, "C–N": 1.39}, "neighbours": {"C1, C2, C3, C4, C6, C7, C8, C10 and C13": "1 H at 1.08 to 1.09 Å and 2 C at 1.38 to 1.40 Å (C–C–C 117 to 121°)", "C5, C9 and C12": "3 C at 1.38 to 1.51 Å", "C11 and C15": "1 O at 1.21 Å, 1 N at 1.39 to 1.40 Å and 1 C at 1.48 Å", "C14": "2 H at 1.09 Å (109° apart), 1 N at 1.46 Å and 1 C at 1.51 Å (N–C–C 111°)", "H1, H2, H3, H4, H5, H6, H7, H8, H9, H10 and H11": "1 C at 1.08 to 1.09 Å", "O1 and O2": "1 C at 1.21 Å", "N": "3 C (1 at 1.39, 1 at 1.40 and 1 at 1.46 Å)"}, "lowest_mixture_of_other_formulas": [{"formula": "C", "share_of_atoms": 0.483}, {"formula": "NH3·H2O", "space_group": "Pbca", "share_of_atoms": 0.241, "formation_energy_eV_per_atom": -0.675}, {"formula": "CH4", "space_group": "I-43m", "share_of_atoms": 0.172, "formation_energy_eV_per_atom": -0.258, "structure_is_from": "the Materials Project"}, {"formula": "H2O", "space_group": "R-3", "share_of_atoms": 0.103, "formation_energy_eV_per_atom": -1.067, "structure_is_from": "the Materials Project"}], "energy_above_that_mixture_meV_per_atom": 185}, "structure": {"cell": {"a": 7.002, "b": 8.33, "c": 10.015, "alpha": 100.13, "beta": 97.53, "gamma": 105.98}, "sites": [["C", "2i", 0.0264, 0.0635, 0.2856], ["C", "2i", 0.0685, 0.7424, 0.4922], ["C", "2i", 0.1165, 0.3162, 0.4684], ["C", "2i", 0.1582, 0.9959, 0.6739], ["C", "2i", 0.1652, 0.2196, 0.3567], ["C", "2i", 0.1946, 0.4839, 0.8738], ["C", "2i", 0.1993, 0.6446, 0.8481], ["C", "2i", 0.2063, 0.899, 0.563], ["C", "2i", 0.2556, 0.4766, 0.0088], ["C", "2i", 0.263, 0.791, 0.9549], ["C", "2i", 0.2669, 0.3286, 0.0693], ["C", "2i", 0.3205, 0.6229, 0.1153], ["C", "2i", 0.3254, 0.7818, 0.0909], ["C", "2i", 0.3612, 0.289, 0.3096], ["C", "2i", 0.3756, 0.5716, 0.246], ["H", "2i", 0.0602, 0.9894, 0.1965], ["H", "2i", 0.1072, 0.6664, 0.4067], ["H", "2i", 0.145, 0.3695, 0.7913], ["H", "2i", 0.1525, 0.6567, 0.7437], ["H", "2i", 0.2241, 0.438, 0.5236], ["H", "2i", 0.2648, 0.1179, 0.7294], ["H", "2i", 0.2626, 0.9134, 0.9326], ["H", "2i", 0.3498, 0.9452, 0.531], ["H", "2i", 0.3764, 0.8952, 0.1743], ["H", "2i", 0.4122, 0.1859, 0.2582], ["H", "2i", 0.4786, 0.3678, 0.3971], ["O", "2i", 0.2257, 0.1789, 0.0128], ["O", "2i", 0.4404, 0.6604, 0.3618], ["N", "2i", 0.3389, 0.3949, 0.2108]], "relaxed_in": "r²SCAN+rVV10", "before_relaxation": {"source": "a measured one from the Crystallography Open Database", "space_group": "P-1", "cell": {"a": 7.116, "b": 8.469, "c": 10.146, "alpha": 99.48, "beta": 97.65, "gamma": 106.75}, "sites": [["C", "2i", 0.0233, 0.0634, 0.2838], ["C", "2i", 0.0688, 0.7498, 0.4985], ["C", "2i", 0.1133, 0.3103, 0.463], ["C", "2i", 0.1583, 0.9973, 0.6763], ["C", "2i", 0.1609, 0.2175, 0.3531], ["C", "2i", 0.2002, 0.4939, 0.879], ["C", "2i", 0.204, 0.6521, 0.8558], ["C", "2i", 0.2046, 0.9041, 0.5676], ["C", "2i", 0.2577, 0.4817, 0.0113], ["C", "2i", 0.2628, 0.7928, 0.9624], ["C", "2i", 0.2687, 0.3334, 0.0693], ["C", "2i", 0.3183, 0.623, 0.118], ["C", "2i", 0.3222, 0.7798, 0.0964], ["C", "2i", 0.3558, 0.2873, 0.3068], ["C", "2i", 0.3703, 0.5685, 0.2461], ["H", "2i", 0.053, 0.9955, 0.2047], ["H", "2i", 0.101, 0.6823, 0.4246], ["H", "2i", 0.155, 0.3944, 0.8033], ["H", "2i", 0.159, 0.6662, 0.7616], ["H", "2i", 0.213, 0.419, 0.5109], ["H", "2i", 0.255, 0.106, 0.725], ["H", "2i", 0.264, 0.9, 0.9451], ["H", "2i", 0.337, 0.946, 0.54], ["H", "2i", 0.364, 0.8801, 0.1748], ["H", "2i", 0.394, 0.1932, 0.2585], ["H", "2i", 0.464, 0.3598, 0.386], ["O", "2i", 0.2297, 0.1876, 0.0118], ["O", "2i", 0.4303, 0.6527, 0.3612], ["N", "2i", 0.3355, 0.3948, 0.2093]]}}, "measured": ["Measured at 100 K: a = 7.116 Å, b = 8.469 Å, c = 10.146 Å, α = 99.48°, β = 97.65° and γ = 106.75° (Warzecha et al., Acta Crystallographica E, 2006; COD 2209065). The relaxed volume is 4.2% smaller. In the measured cell, the relaxed fractional coordinates put every atom but H within 0.09 Å of its measured place, and every H within 0.23 Å. A measured place of H is often rough, above all where it was found with X-rays, which hardly see H and put it too near the atom that it is bonded to."], "notes_on_the_results": {"notes": ["DFT reaches this structure both by itself and after a learned potential has taken the relaxation's first steps. No distortion of lower symmetry was looked for, except any that an order of spins or orbitals brings, so the crystal may be unstable against one.", "The strongest bonds, judged by their lengths, form separate C₁₅H₁₁O₂N groups, and the shortest contact between those is H–H at 2.20 Å. Between atoms other than H it is C–O at 3.24 Å.", "No moments survive from a start with parallel spins.", "The band gap is direct, at a point near k = (0.24, −0.55, 0.47). The valence bands are as high at the zone-boundary point k = (−0.5, 0.5, 0.5), to within 0.01 eV. The conduction bands are as low at a point near k = (0.19, −0.54, 0.11), to within 0.01 eV. Here k is in the reciprocal axes of the conventional cell."]}, "run_times": {"relaxation_and_ground_state": ["The learned potential PET-MAD, first guess at the structure, which DFT may not use (58 atoms): 23 s on 4 vCPUs (Intel Xeon).", "r²SCAN+rVV10 single point, 2 runs (58 atoms, spin-polarised): 18 s (18 k-points) and 25 s (24 k-points) on 16 vCPUs (Intel Xeon).", "r²SCAN+rVV10 relaxation, 5 runs (58 atoms): from 20 s (18 k-points, 7 steps) to 46 s (18 k-points, 13 steps) on 16 vCPUs (Intel Xeon), summing to 2.5 min.", "r²SCAN+rVV10 single point with band energies, 2 runs (58 atoms, 24 k-points): 27 s (bands at 76 k-points) and 31 s (bands at 85 k-points) on 16 vCPUs (Intel Xeon).", "Together these used 68 vCPU-minutes."]}}